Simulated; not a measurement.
{"formula": "Cs2LiCuF6", "space_group": "P-3m1", "property": "orbital make-up of the electronic states", "method": {"name": "r²SCAN, with Löwdin's projections of the states", "program": "our DFT code", "known_error": "In our tests on 61 crystals, our DFT code and VASP agreed within 0.05 eV on a centre and 1 point on a share nine times in ten, but another choice of orbitals often changes a share by 10 to 60% of itself, and typically moves a centre by 0.1 eV, or by 0.3 for an early metal's d and 0.7 for a metal's p."}, "notes": ["Our DFT code projects the states on free atoms' orbitals, made orthogonal by Löwdin's method, and our own script averages over energy, so counts and shares are approximate.", "A shell's centre is the mean energy of the middle 80% of its filled states, over all its element's atoms, and its marks are the means around their 10% and 90% points. Its count includes its share of the bonds, so a formally empty shell has one too.", "What a shell has below the lowest energy that is counted, as in the 2s bands of N, O and F, is left out, so its count can be short.", "Energies are from the valence-band top, and states are counted down to −12 eV, or −17 for Cs 5p. A shell may have gaps between its marks, so its centre is a mean and needn't be a level. Weight in a distant band can pull a mark far out, and the centre too.", "The shares of the highest filled and the lowest empty state are means over any states that are degenerate with them. Those within 0.3 eV can differ, since a flatter band nearby can outweigh that state.", "The rest of the states lies in shells that aren't named, such as most elements' outer s, or in no orbital, as between the atoms. Most metals' empty p shells aren't projected on, so their neighbours' counts and shares take in part of that weight.", "The empty d shell of Cs isn't projected on, so the other atoms' shares take in part of that weight.", "These states are calculated without spin–orbit coupling, which would split Cs 5p.", "The remaining notes are on the crystal's structure and ground state.", "r²SCAN can choose the wrong magnetic order, or give one to a crystal that really has none."], "caution": "The crystal's structure or ground state is in some doubt; see the notes after the results.", "values": {"filled_shells": {"Cs 5p": {"electrons_per_atom": 5.9, "centre_eV": -4.7, "lower_mark_eV": -5.1, "upper_mark_eV": -3.3}, "Cu 3d": {"electrons_per_atom": 8.7, "centre_eV": -3.08, "lower_mark_eV": -5.2, "upper_mark_eV": -0.6}, "F 2p": {"electrons_per_atom": 5.7, "centre_eV": -1.69, "lower_mark_eV": -3.9, "upper_mark_eV": -0.7}}, "shares_within_0.3_eV_of_the_valence_band_top_percent": {"F 2p": 70, "Cu 3d": 28, "the rest": 2}, "shares_within_0.3_eV_of_the_conduction_band_bottom_percent": {"Cu 3d": 56, "F 2p": 42, "the rest": 3}, "shares_of_the_highest_filled_state_percent": {"F 2p": 71, "Cu 3d": 27, "the rest": 2}, "shares_of_the_lowest_empty_state_percent": {"Cu 3d": 56, "F 2p": 41, "the rest": 3}, "other_spins_edge_below_the_valence_band_top_eV": 0.51, "other_spins_edge_above_the_conduction_band_bottom_eV": 5.29, "top_and_bottom_have_opposite_spins": true}, "structure": {"cell": {"a": 6.209, "c": 5.007}, "sites": [["Cs", "2d", "1/3", "2/3", 0.2352], ["Li", "1a", 0, 0, 0], ["Cu", "1b", 0, 0, 0.5], ["F", "6i", 0.1393, 0.8607, 0.7321]], "relaxed_in": "r²SCAN", "starting_structure": "a calculated one, made by putting other elements into a structure from the Materials Project or the Crystallography Open Database and relaxing it with the learned potential PET-OMat"}, "ground_state": {"method": "r²SCAN", "program": "our DFT code", "energy_above_hull_meV_per_atom": 0, "magnetic_order": "ferromagnetic", "kind_of_order_is_decided_in_this_method": false}, "notes_on_the_results": {"notes": ["The highest energy at which Cs 5p holds most of the states is −4.37 eV, with no empty range between that and the next filled states.", "The remaining notes are on the crystal's structure and ground state.", "The magnetic order is undecided, since the lowest states are too close to rank with confidence.", "Without a U, the gap in r²SCAN of a compound with moments on an open d shell can be several times too narrow."]}, "run_times": {"this_property": ["Our DFT code, r²SCAN single point with density of states (10 atoms, 5×5×5 k-mesh, 11×11×11 k-mesh for the density of states, spin-polarised): 19 s on 16 vCPUs (AMD EPYC)."]}}